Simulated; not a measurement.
{"series": "XPS lines: interstitial H beside site 44 in a stack of amorphous HfO₂ on amorphous SiO₂, and in stacks of the same bonding, by the share of Zr among Hf and Zr", "what_changes": "the share of Zr among Hf and Zr. The atom with the hole differs too, as each member says", "about": "These values are gathered from the members' own records, and the series may have further members that aren't given here. A pair of members is compared in the methods that have both. The methods disagree on it if two put it in opposite orders, each by more than any stated margin, and it's otherwise too close to tell if one is within that margin. Signs are counted likewise. A percentage is null where the mean size is within the margin. Agreement between methods doesn't show that they're right.", "quantities": [{"quantity": "the change that the defect makes in an atom's O 1s binding energy, in eV, with the defect in charge −1", "methods_and_checks": [{"for": ["0%: interstitial H, 0.9 Å into the amorphous SiO₂ from interface 1: O44, 2.2 Å from the defect's centre, with bonds to two Si and one Hf"], "about": "XPS binding energies by ΔSCF in VASP 6.6.1, with plane waves to 420 eV and PAW potentials, in the screened hybrid HSE06, the meta-GGA r²SCAN and the GGA PBEsol, each self-consistent. A binding energy is the total energy with one core electron taken from one atom, less the ground state's, with the atoms held. The valence electrons relax about the hole. The hole is spherical and has no spin, and the other core electrons are frozen, so there are no multiplets, spin–orbit splittings, satellites or widths. The structures were relaxed beforehand in our DFT code's HSE06. The runs have the one k-point (¼, ¼, ¼). The electron leaves the cell, and the hole's periodic images are removed by this study's own solution of Komsa and Pasquarello's model, with the layers' calculated optical permittivities. That leaves a lone hole at its nearest interface, with the thick layer on each side going on for ever, and with any layer of under 8.5 Å between them as it is. No layer has free carriers. The defect has the lowest form that a search found near its site, from starts that were built by rule or proposed by learned potentials. It's named as it was built, and its bonds show what it became. Only a few of the added and near atoms have a hole. Most near ones were picked for a bond to an added atom or for the largest change of their potential in our DFT code, so they aren't typical. Each charge has the spin that a search for lower electronic states found in our DFT code, and keeps it with the hole. Of the charges that stayed at the defect, those given are up to three that HSE06 has lowest as the Fermi level crosses the gap of amorphous HfO₂, with the one at its top, and the neutral one of a bare O vacancy. None under −4 was tried, and those over +4 only for some impurities and added protons. The defect's own images are removed by that model too, with static permittivities, and its cell is lined up with the clean stack at the far atoms. Each binding energy is calculated as a difference from the same line in a gas, and put on an absolute scale by the measured O 1s at 539.9 eV in H₂O (as given in Huang, J. Chem. Theory Comput., 20, 7990, 2024). A shift uses no measured value. The valence edge of amorphous HfO₂ is its bulk's, at the layer's middle in the clean stack, in each functional's own bands, and a crystal's includes spin–orbit coupling. Its distance from this cell's last filled level is our DFT code's, with r²SCAN's for PBEsol. A measurement from the Fermi level is higher by that level's height over the edge. Against measurements, this study's HSE06 values (r²SCAN's at metals) were off on average by 0.32 eV (28.4%) in 55 shifts of atoms at interfaces or defects (with the right sign in 50 of the 51 of 0.3 eV or more), 0.33 eV (12.1%) in 16 shifts between layers (with the right sign in 16 of the 16 of 0.3 eV or more) and 0.42 eV (42% of a typical shift of 1 eV) in 38 lines counted from another element's or from a metal's Fermi level. Our marks are 25% with nine right signs in ten for each of the first two groups, and 0.5 eV for the third. By those, the first misses. Without GeO₂'s values, whose miss led us to change Ge's PAW file, the first group was 0.29 eV (26.6%) off, and the first misses. 49 more measured values have no calculated one. A measured peak's assignment to a bonding is itself often inferred, and some were measured on another shell, as Ga's and Ge's 3d. Of the shifts in the first two groups, O's 12 were 0.50 eV (32.1%) off. As a test of the frozen core, HSE06's shifts between gas molecules were set against all-electron ΔSCF in PySCF: O 1s was, on average over 15 shifts, 0.02 eV (1%) off. Each value is one atom's, in one small model, and atoms of one bonding differ by a few tenths of an eV in a glass. The core is frozen but for the hole."}, {"for": ["100%: interstitial H, 2.5 Å into the amorphous SiO₂ from interface 1: O207, 2.4 Å from the defect's centre, with bonds to two Zr", "100%: interstitial H, 2.5 Å into the amorphous SiO₂ from interface 1: O44, 2.3 Å from the defect's centre, with bonds to one Si and one Zr"], "about": "XPS binding energies by ΔSCF in VASP 6.6.1, with plane waves to 420 eV and PAW potentials, in the screened hybrid HSE06, the meta-GGA r²SCAN and the GGA PBEsol, each self-consistent. A binding energy is the total energy with one core electron taken from one atom, less the ground state's, with the atoms held. The valence electrons relax about the hole. The hole is spherical and has no spin, and the other core electrons are frozen, so there are no multiplets, spin–orbit splittings, satellites or widths. The structures were relaxed beforehand in our DFT code's HSE06. The runs have the one k-point (¼, ¼, ¼). The electron leaves the cell, and the hole's periodic images are removed by this study's own solution of Komsa and Pasquarello's model, with the layers' calculated optical permittivities. That leaves a lone hole at its nearest interface, with the thick layer on each side going on for ever, and with any layer of under 8.5 Å between them as it is. No layer has free carriers. The defect has the lowest form that a search found near its site, from starts that were built by rule or proposed by learned potentials. It's named as it was built, and its bonds show what it became. Only a few of the added and near atoms have a hole. Most near ones were picked for a bond to an added atom or for the largest change of their potential in our DFT code, so they aren't typical. Each charge has the spin that a search for lower electronic states found in our DFT code, and keeps it with the hole. Of the charges that stayed at the defect, those given are up to three that HSE06 has lowest as the Fermi level crosses the gap of amorphous ZrO₂, with the one at its top, and the neutral one of a bare O vacancy. None under −4 was tried, and those over +4 only for some impurities and added protons. The defect's own images are removed by that model too, with static permittivities, and its cell is lined up with the clean stack at the far atoms. Each binding energy is calculated as a difference from the same line in a gas, and put on an absolute scale by the measured O 1s at 539.9 eV in H₂O (as given in Huang, J. Chem. Theory Comput., 20, 7990, 2024). A shift uses no measured value. The valence edge of amorphous ZrO₂ is its bulk's, at the layer's middle in the clean stack, in each functional's own bands, and a crystal's includes spin–orbit coupling. Its distance from this cell's last filled level is our DFT code's, with r²SCAN's for PBEsol. A measurement from the Fermi level is higher by that level's height over the edge. Against measurements, this study's HSE06 values (r²SCAN's at metals) were off on average by 0.32 eV (28.4%) in 55 shifts of atoms at interfaces or defects (with the right sign in 50 of the 51 of 0.3 eV or more), 0.33 eV (12.1%) in 16 shifts between layers (with the right sign in 16 of the 16 of 0.3 eV or more) and 0.42 eV (42% of a typical shift of 1 eV) in 38 lines counted from another element's or from a metal's Fermi level. Our marks are 25% with nine right signs in ten for each of the first two groups, and 0.5 eV for the third. By those, the first misses. Without GeO₂'s values, whose miss led us to change Ge's PAW file, the first group was 0.29 eV (26.6%) off, and the first misses. 49 more measured values have no calculated one. A measured peak's assignment to a bonding is itself often inferred, and some were measured on another shell, as Ga's and Ge's 3d. Of the shifts in the first two groups, O's 12 were 0.50 eV (32.1%) off. As a test of the frozen core, HSE06's shifts between gas molecules were set against all-electron ΔSCF in PySCF: O 1s was, on average over 15 shifts, 0.02 eV (1%) off. Each value is one atom's, in one small model, and atoms of one bonding differ by a few tenths of an eV in a glass. The core is frozen but for the hole."}, {"for": ["50%: interstitial H, 2.5 Å into the amorphous SiO₂ from interface 1: O207, 2.3 Å from the defect's centre, with bonds to two Hf", "50%: interstitial H, 2.5 Å into the amorphous SiO₂ from interface 1: O44, 2.3 Å from the defect's centre, with bonds to one Hf and one Si"], "about": "XPS binding energies by ΔSCF in VASP 6.6.1, with plane waves to 420 eV and PAW potentials, in the screened hybrid HSE06, the meta-GGA r²SCAN and the GGA PBEsol, each self-consistent. A binding energy is the total energy with one core electron taken from one atom, less the ground state's, with the atoms held. The valence electrons relax about the hole. The hole is spherical and has no spin, and the other core electrons are frozen, so there are no multiplets, spin–orbit splittings, satellites or widths. The structures were relaxed beforehand in our DFT code's HSE06. The runs have the one k-point (¼, ¼, ¼). The electron leaves the cell, and the hole's periodic images are removed by this study's own solution of Komsa and Pasquarello's model, with the layers' calculated optical permittivities. That leaves a lone hole at its nearest interface, with the thick layer on each side going on for ever, and with any layer of under 8.5 Å between them as it is. No layer has free carriers. The defect has the lowest form that a search found near its site, from starts that were built by rule or proposed by learned potentials. It's named as it was built, and its bonds show what it became. Only a few of the added and near atoms have a hole. Most near ones were picked for a bond to an added atom or for the largest change of their potential in our DFT code, so they aren't typical. Each charge has the spin that a search for lower electronic states found in our DFT code, and keeps it with the hole. Of the charges that stayed at the defect, those given are up to three that HSE06 has lowest as the Fermi level crosses the gap of amorphous Hf₀.₅Zr₀.₅O₂, with the one at its top, and the neutral one of a bare O vacancy. None under −4 was tried, and those over +4 only for some impurities and added protons. The defect's own images are removed by that model too, with static permittivities, and its cell is lined up with the clean stack at the far atoms. Each binding energy is calculated as a difference from the same line in a gas, and put on an absolute scale by the measured O 1s at 539.9 eV in H₂O (as given in Huang, J. Chem. Theory Comput., 20, 7990, 2024). A shift uses no measured value. The valence edge of amorphous Hf₀.₅Zr₀.₅O₂ is its bulk's, at the layer's middle in the clean stack, in each functional's own bands, and a crystal's includes spin–orbit coupling. Its distance from this cell's last filled level is our DFT code's, with r²SCAN's for PBEsol. A measurement from the Fermi level is higher by that level's height over the edge. Against measurements, this study's HSE06 values (r²SCAN's at metals) were off on average by 0.32 eV (28.4%) in 55 shifts of atoms at interfaces or defects (with the right sign in 50 of the 51 of 0.3 eV or more), 0.33 eV (12.1%) in 16 shifts between layers (with the right sign in 16 of the 16 of 0.3 eV or more) and 0.42 eV (42% of a typical shift of 1 eV) in 38 lines counted from another element's or from a metal's Fermi level. Our marks are 25% with nine right signs in ten for each of the first two groups, and 0.5 eV for the third. By those, the first misses. Without GeO₂'s values, whose miss led us to change Ge's PAW file, the first group was 0.29 eV (26.6%) off, and the first misses. 49 more measured values have no calculated one. A measured peak's assignment to a bonding is itself often inferred, and some were measured on another shell, as Ga's and Ge's 3d. Of the shifts in the first two groups, O's 12 were 0.50 eV (32.1%) off. As a test of the frozen core, HSE06's shifts between gas molecules were set against all-electron ΔSCF in PySCF: O 1s was, on average over 15 shifts, 0.02 eV (1%) off. Each value is one atom's, in one small model, and atoms of one bonding differ by a few tenths of an eV in a glass. The core is frozen but for the hole."}], "members": [{"member": "0%: interstitial H, 0.9 Å into the amorphous SiO₂ from interface 1: O44, 2.2 Å from the defect's centre, with bonds to two Si and one Hf", "HSE06": 1.31, "r²SCAN": 1.33, "PBEsol": 1.28}, {"member": "100%: interstitial H, 2.5 Å into the amorphous SiO₂ from interface 1: O207, 2.4 Å from the defect's centre, with bonds to two Zr", "HSE06": -1.9, "r²SCAN": -1.83, "PBEsol": -1.7}, {"member": "100%: interstitial H, 2.5 Å into the amorphous SiO₂ from interface 1: O44, 2.3 Å from the defect's centre, with bonds to one Si and one Zr", "HSE06": -0.38, "r²SCAN": -0.37, "PBEsol": -0.33}, {"member": "50%: interstitial H, 2.5 Å into the amorphous SiO₂ from interface 1: O207, 2.3 Å from the defect's centre, with bonds to two Hf", "HSE06": -2.1, "r²SCAN": -2.06, "PBEsol": -1.92}, {"member": "50%: interstitial H, 2.5 Å into the amorphous SiO₂ from interface 1: O44, 2.3 Å from the defect's centre, with bonds to one Hf and one Si", "HSE06": -0.42, "r²SCAN": -0.41, "PBEsol": -0.37}], "agreement": {"margin": 0.1, "all methods": {"on_each_member's_sign": {"agree": 5, "disagree": 0}, "on_each_pair's_order": {"agree": 9, "disagree": 0, "too_close_to_tell": 1}}, "r²SCAN against HSE06": {"on_each_member's_sign": {"agree": 5, "disagree": 0}, "on_each_pair's_order": {"agree": 9, "disagree": 0, "too_close_to_tell": 1}, "mean_difference": 0.03, "mean_absolute_difference_as_percent_of_the_mean_size": 2.5, "mean_absolute_difference_in_changes_between_members_as_percent_of_their_mean_size": 1.8}, "PBEsol against HSE06": {"on_each_member's_sign": {"agree": 5, "disagree": 0}, "on_each_pair's_order": {"agree": 9, "disagree": 0, "too_close_to_tell": 1}, "mean_difference": 0.09, "mean_absolute_difference_as_percent_of_the_mean_size": 8.3, "mean_absolute_difference_in_changes_between_members_as_percent_of_their_mean_size": 7.1}}}, {"quantity": "the change that the defect makes in an atom's Si 2p binding energy, in eV, with the defect in charge −1", "methods_and_checks": [{"for": ["0%: interstitial H, 0.9 Å into the amorphous SiO₂ from interface 1: Si136, bonded to the added H, with bonds to four O and one H"], "about": "XPS binding energies by ΔSCF in VASP 6.6.1, with plane waves to 420 eV and PAW potentials, in the screened hybrid HSE06, the meta-GGA r²SCAN and the GGA PBEsol, each self-consistent. A binding energy is the total energy with one core electron taken from one atom, less the ground state's, with the atoms held. The valence electrons relax about the hole. The hole is spherical and has no spin, and the other core electrons are frozen, so there are no multiplets, spin–orbit splittings, satellites or widths. The structures were relaxed beforehand in our DFT code's HSE06. The runs have the one k-point (¼, ¼, ¼). The electron leaves the cell, and the hole's periodic images are removed by this study's own solution of Komsa and Pasquarello's model, with the layers' calculated optical permittivities. That leaves a lone hole at its nearest interface, with the thick layer on each side going on for ever, and with any layer of under 8.5 Å between them as it is. No layer has free carriers. The defect has the lowest form that a search found near its site, from starts that were built by rule or proposed by learned potentials. It's named as it was built, and its bonds show what it became. Only a few of the added and near atoms have a hole. Most near ones were picked for a bond to an added atom or for the largest change of their potential in our DFT code, so they aren't typical. Each charge has the spin that a search for lower electronic states found in our DFT code, and keeps it with the hole. Of the charges that stayed at the defect, those given are up to three that HSE06 has lowest as the Fermi level crosses the gap of amorphous HfO₂, with the one at its top, and the neutral one of a bare O vacancy. None under −4 was tried, and those over +4 only for some impurities and added protons. The defect's own images are removed by that model too, with static permittivities, and its cell is lined up with the clean stack at the far atoms. Each binding energy is calculated as a difference from the same line in a gas, and put on an absolute scale by the measured Si 2p at 107.3 eV in SiH₄ (as given in Ozaki, arXiv:1607.05544, 2016). A shift uses no measured value. The valence edge of amorphous HfO₂ is its bulk's, at the layer's middle in the clean stack, in each functional's own bands, and a crystal's includes spin–orbit coupling. Its distance from this cell's last filled level is our DFT code's, with r²SCAN's for PBEsol. A measurement from the Fermi level is higher by that level's height over the edge. Against measurements, this study's HSE06 values (r²SCAN's at metals) were off on average by 0.32 eV (28.4%) in 55 shifts of atoms at interfaces or defects (with the right sign in 50 of the 51 of 0.3 eV or more), 0.33 eV (12.1%) in 16 shifts between layers (with the right sign in 16 of the 16 of 0.3 eV or more) and 0.42 eV (42% of a typical shift of 1 eV) in 38 lines counted from another element's or from a metal's Fermi level. Our marks are 25% with nine right signs in ten for each of the first two groups, and 0.5 eV for the third. By those, the first misses. Without GeO₂'s values, whose miss led us to change Ge's PAW file, the first group was 0.29 eV (26.6%) off, and the first misses. 49 more measured values have no calculated one. A measured peak's assignment to a bonding is itself often inferred, and some were measured on another shell, as Ga's and Ge's 3d. Of the shifts in the first two groups, Si's 36 were 0.20 eV (10.8%) off. As a test of the frozen core, HSE06's shifts between gas molecules were set against all-electron ΔSCF in PySCF: Si 2p was, on average over 5 shifts, 0.26 eV (12%) too large. Each value is one atom's, in one small model, and atoms of one bonding differ by a few tenths of an eV in a glass. The core is frozen but for the hole."}, {"for": ["100%: interstitial H, 2.5 Å into the amorphous SiO₂ from interface 1: Si136, bonded to the added H, with bonds to three O and one H"], "about": "XPS binding energies by ΔSCF in VASP 6.6.1, with plane waves to 420 eV and PAW potentials, in the screened hybrid HSE06, the meta-GGA r²SCAN and the GGA PBEsol, each self-consistent. A binding energy is the total energy with one core electron taken from one atom, less the ground state's, with the atoms held. The valence electrons relax about the hole. The hole is spherical and has no spin, and the other core electrons are frozen, so there are no multiplets, spin–orbit splittings, satellites or widths. The structures were relaxed beforehand in our DFT code's HSE06. The runs have the one k-point (¼, ¼, ¼). The electron leaves the cell, and the hole's periodic images are removed by this study's own solution of Komsa and Pasquarello's model, with the layers' calculated optical permittivities. That leaves a lone hole at its nearest interface, with the thick layer on each side going on for ever, and with any layer of under 8.5 Å between them as it is. No layer has free carriers. The defect has the lowest form that a search found near its site, from starts that were built by rule or proposed by learned potentials. It's named as it was built, and its bonds show what it became. Only a few of the added and near atoms have a hole. Most near ones were picked for a bond to an added atom or for the largest change of their potential in our DFT code, so they aren't typical. Each charge has the spin that a search for lower electronic states found in our DFT code, and keeps it with the hole. Of the charges that stayed at the defect, those given are up to three that HSE06 has lowest as the Fermi level crosses the gap of amorphous ZrO₂, with the one at its top, and the neutral one of a bare O vacancy. None under −4 was tried, and those over +4 only for some impurities and added protons. The defect's own images are removed by that model too, with static permittivities, and its cell is lined up with the clean stack at the far atoms. Each binding energy is calculated as a difference from the same line in a gas, and put on an absolute scale by the measured Si 2p at 107.3 eV in SiH₄ (as given in Ozaki, arXiv:1607.05544, 2016). A shift uses no measured value. The valence edge of amorphous ZrO₂ is its bulk's, at the layer's middle in the clean stack, in each functional's own bands, and a crystal's includes spin–orbit coupling. Its distance from this cell's last filled level is our DFT code's, with r²SCAN's for PBEsol. A measurement from the Fermi level is higher by that level's height over the edge. Against measurements, this study's HSE06 values (r²SCAN's at metals) were off on average by 0.32 eV (28.4%) in 55 shifts of atoms at interfaces or defects (with the right sign in 50 of the 51 of 0.3 eV or more), 0.33 eV (12.1%) in 16 shifts between layers (with the right sign in 16 of the 16 of 0.3 eV or more) and 0.42 eV (42% of a typical shift of 1 eV) in 38 lines counted from another element's or from a metal's Fermi level. Our marks are 25% with nine right signs in ten for each of the first two groups, and 0.5 eV for the third. By those, the first misses. Without GeO₂'s values, whose miss led us to change Ge's PAW file, the first group was 0.29 eV (26.6%) off, and the first misses. 49 more measured values have no calculated one. A measured peak's assignment to a bonding is itself often inferred, and some were measured on another shell, as Ga's and Ge's 3d. Of the shifts in the first two groups, Si's 36 were 0.20 eV (10.8%) off. As a test of the frozen core, HSE06's shifts between gas molecules were set against all-electron ΔSCF in PySCF: Si 2p was, on average over 5 shifts, 0.26 eV (12%) too large. Each value is one atom's, in one small model, and atoms of one bonding differ by a few tenths of an eV in a glass. The core is frozen but for the hole."}, {"for": ["50%: interstitial H, 2.5 Å into the amorphous SiO₂ from interface 1: Si136, bonded to the added H, with bonds to three O and one H"], "about": "XPS binding energies by ΔSCF in VASP 6.6.1, with plane waves to 420 eV and PAW potentials, in the screened hybrid HSE06, the meta-GGA r²SCAN and the GGA PBEsol, each self-consistent. A binding energy is the total energy with one core electron taken from one atom, less the ground state's, with the atoms held. The valence electrons relax about the hole. The hole is spherical and has no spin, and the other core electrons are frozen, so there are no multiplets, spin–orbit splittings, satellites or widths. The structures were relaxed beforehand in our DFT code's HSE06. The runs have the one k-point (¼, ¼, ¼). The electron leaves the cell, and the hole's periodic images are removed by this study's own solution of Komsa and Pasquarello's model, with the layers' calculated optical permittivities. That leaves a lone hole at its nearest interface, with the thick layer on each side going on for ever, and with any layer of under 8.5 Å between them as it is. No layer has free carriers. The defect has the lowest form that a search found near its site, from starts that were built by rule or proposed by learned potentials. It's named as it was built, and its bonds show what it became. Only a few of the added and near atoms have a hole. Most near ones were picked for a bond to an added atom or for the largest change of their potential in our DFT code, so they aren't typical. Each charge has the spin that a search for lower electronic states found in our DFT code, and keeps it with the hole. Of the charges that stayed at the defect, those given are up to three that HSE06 has lowest as the Fermi level crosses the gap of amorphous Hf₀.₅Zr₀.₅O₂, with the one at its top, and the neutral one of a bare O vacancy. None under −4 was tried, and those over +4 only for some impurities and added protons. The defect's own images are removed by that model too, with static permittivities, and its cell is lined up with the clean stack at the far atoms. Each binding energy is calculated as a difference from the same line in a gas, and put on an absolute scale by the measured Si 2p at 107.3 eV in SiH₄ (as given in Ozaki, arXiv:1607.05544, 2016). A shift uses no measured value. The valence edge of amorphous Hf₀.₅Zr₀.₅O₂ is its bulk's, at the layer's middle in the clean stack, in each functional's own bands, and a crystal's includes spin–orbit coupling. Its distance from this cell's last filled level is our DFT code's, with r²SCAN's for PBEsol. A measurement from the Fermi level is higher by that level's height over the edge. Against measurements, this study's HSE06 values (r²SCAN's at metals) were off on average by 0.32 eV (28.4%) in 55 shifts of atoms at interfaces or defects (with the right sign in 50 of the 51 of 0.3 eV or more), 0.33 eV (12.1%) in 16 shifts between layers (with the right sign in 16 of the 16 of 0.3 eV or more) and 0.42 eV (42% of a typical shift of 1 eV) in 38 lines counted from another element's or from a metal's Fermi level. Our marks are 25% with nine right signs in ten for each of the first two groups, and 0.5 eV for the third. By those, the first misses. Without GeO₂'s values, whose miss led us to change Ge's PAW file, the first group was 0.29 eV (26.6%) off, and the first misses. 49 more measured values have no calculated one. A measured peak's assignment to a bonding is itself often inferred, and some were measured on another shell, as Ga's and Ge's 3d. Of the shifts in the first two groups, Si's 36 were 0.20 eV (10.8%) off. As a test of the frozen core, HSE06's shifts between gas molecules were set against all-electron ΔSCF in PySCF: Si 2p was, on average over 5 shifts, 0.26 eV (12%) too large. Each value is one atom's, in one small model, and atoms of one bonding differ by a few tenths of an eV in a glass. The core is frozen but for the hole."}], "members": [{"member": "0%: interstitial H, 0.9 Å into the amorphous SiO₂ from interface 1: Si136, bonded to the added H, with bonds to four O and one H", "note": "Going by the potential at this atom in our DFT code's HSE06, a cell of twice the area would add -0.13 eV to its line.", "HSE06": -0.33, "r²SCAN": -0.33, "PBEsol": -0.32}, {"member": "100%: interstitial H, 2.5 Å into the amorphous SiO₂ from interface 1: Si136, bonded to the added H, with bonds to three O and one H", "HSE06": -1.03, "r²SCAN": -0.99, "PBEsol": -0.92}, {"member": "50%: interstitial H, 2.5 Å into the amorphous SiO₂ from interface 1: Si136, bonded to the added H, with bonds to three O and one H", "HSE06": -1.12, "r²SCAN": -1.09, "PBEsol": -1.02}], "agreement": {"margin": 0.1, "all methods": {"on_each_member's_sign": {"agree": 3, "disagree": 0}, "on_each_pair's_order": {"agree": 2, "disagree": 0, "too_close_to_tell": 1}}, "r²SCAN against HSE06": {"on_each_member's_sign": {"agree": 3, "disagree": 0}, "on_each_pair's_order": {"agree": 2, "disagree": 0, "too_close_to_tell": 1}, "mean_difference": 0.0233, "mean_absolute_difference_as_percent_of_the_mean_size": 2.8, "mean_absolute_difference_in_changes_between_members_as_percent_of_their_mean_size": 5.1}, "PBEsol against HSE06": {"on_each_member's_sign": {"agree": 3, "disagree": 0}, "on_each_pair's_order": {"agree": 2, "disagree": 0, "too_close_to_tell": 1}, "mean_difference": 0.0733, "mean_absolute_difference_as_percent_of_the_mean_size": 8.9, "mean_absolute_difference_in_changes_between_members_as_percent_of_their_mean_size": 12.7}}}, {"quantity": "the change that the defect makes in an atom's O 1s binding energy, in eV, with the defect in charge +1", "methods_and_checks": [{"for": ["0%: interstitial H, 2.1 Å into the amorphous SiO₂ from interface 1: O44, bonded to the added H, with bonds to one H, one Hf and one Si"], "about": "XPS binding energies by ΔSCF in VASP 6.6.1, with plane waves to 420 eV and PAW potentials, in the screened hybrid HSE06, the meta-GGA r²SCAN and the GGA PBEsol, each self-consistent. A binding energy is the total energy with one core electron taken from one atom, less the ground state's, with the atoms held. The valence electrons relax about the hole. The hole is spherical and has no spin, and the other core electrons are frozen, so there are no multiplets, spin–orbit splittings, satellites or widths. The structures were relaxed beforehand in our DFT code's HSE06. The runs have the one k-point (¼, ¼, ¼). The electron leaves the cell, and the hole's periodic images are removed by this study's own solution of Komsa and Pasquarello's model, with the layers' calculated optical permittivities. That leaves a lone hole at its nearest interface, with the thick layer on each side going on for ever, and with any layer of under 8.5 Å between them as it is. No layer has free carriers. The defect has the lowest form that a search found near its site, from starts that were built by rule or proposed by learned potentials. It's named as it was built, and its bonds show what it became. Only a few of the added and near atoms have a hole. Most near ones were picked for a bond to an added atom or for the largest change of their potential in our DFT code, so they aren't typical. Each charge has the spin that a search for lower electronic states found in our DFT code, and keeps it with the hole. Of the charges that stayed at the defect, those given are up to three that HSE06 has lowest as the Fermi level crosses the gap of amorphous HfO₂, with the one at its top, and the neutral one of a bare O vacancy. None under −4 was tried, and those over +4 only for some impurities and added protons. The defect's own images are removed by that model too, with static permittivities, and its cell is lined up with the clean stack at the far atoms. Each binding energy is calculated as a difference from the same line in a gas, and put on an absolute scale by the measured O 1s at 539.9 eV in H₂O (as given in Huang, J. Chem. Theory Comput., 20, 7990, 2024). A shift uses no measured value. The valence edge of amorphous HfO₂ is its bulk's, at the layer's middle in the clean stack, in each functional's own bands, and a crystal's includes spin–orbit coupling. Its distance from this cell's last filled level is our DFT code's, with r²SCAN's for PBEsol. A measurement from the Fermi level is higher by that level's height over the edge. Against measurements, this study's HSE06 values (r²SCAN's at metals) were off on average by 0.32 eV (28.4%) in 55 shifts of atoms at interfaces or defects (with the right sign in 50 of the 51 of 0.3 eV or more), 0.33 eV (12.1%) in 16 shifts between layers (with the right sign in 16 of the 16 of 0.3 eV or more) and 0.42 eV (42% of a typical shift of 1 eV) in 38 lines counted from another element's or from a metal's Fermi level. Our marks are 25% with nine right signs in ten for each of the first two groups, and 0.5 eV for the third. By those, the first misses. Without GeO₂'s values, whose miss led us to change Ge's PAW file, the first group was 0.29 eV (26.6%) off, and the first misses. 49 more measured values have no calculated one. A measured peak's assignment to a bonding is itself often inferred, and some were measured on another shell, as Ga's and Ge's 3d. Of the shifts in the first two groups, O's 12 were 0.50 eV (32.1%) off. As a test of the frozen core, HSE06's shifts between gas molecules were set against all-electron ΔSCF in PySCF: O 1s was, on average over 15 shifts, 0.02 eV (1%) off. Each value is one atom's, in one small model, and atoms of one bonding differ by a few tenths of an eV in a glass. The core is frozen but for the hole."}, {"for": ["100%: interstitial H, 2.0 Å into the amorphous SiO₂ from interface 1: O207, 3.5 Å from the defect's centre, with bonds to two Zr and one Si", "100%: interstitial H, 2.0 Å into the amorphous SiO₂ from interface 1: O44, bonded to the added H, with bonds to one H, one Si and one Zr"], "about": "XPS binding energies by ΔSCF in VASP 6.6.1, with plane waves to 420 eV and PAW potentials, in the screened hybrid HSE06, the meta-GGA r²SCAN and the GGA PBEsol, each self-consistent. A binding energy is the total energy with one core electron taken from one atom, less the ground state's, with the atoms held. The valence electrons relax about the hole. The hole is spherical and has no spin, and the other core electrons are frozen, so there are no multiplets, spin–orbit splittings, satellites or widths. The structures were relaxed beforehand in our DFT code's HSE06. The runs have the one k-point (¼, ¼, ¼). The electron leaves the cell, and the hole's periodic images are removed by this study's own solution of Komsa and Pasquarello's model, with the layers' calculated optical permittivities. That leaves a lone hole at its nearest interface, with the thick layer on each side going on for ever, and with any layer of under 8.5 Å between them as it is. No layer has free carriers. The defect has the lowest form that a search found near its site, from starts that were built by rule or proposed by learned potentials. It's named as it was built, and its bonds show what it became. Only a few of the added and near atoms have a hole. Most near ones were picked for a bond to an added atom or for the largest change of their potential in our DFT code, so they aren't typical. Each charge has the spin that a search for lower electronic states found in our DFT code, and keeps it with the hole. Of the charges that stayed at the defect, those given are up to three that HSE06 has lowest as the Fermi level crosses the gap of amorphous ZrO₂, with the one at its top, and the neutral one of a bare O vacancy. None under −4 was tried, and those over +4 only for some impurities and added protons. The defect's own images are removed by that model too, with static permittivities, and its cell is lined up with the clean stack at the far atoms. Each binding energy is calculated as a difference from the same line in a gas, and put on an absolute scale by the measured O 1s at 539.9 eV in H₂O (as given in Huang, J. Chem. Theory Comput., 20, 7990, 2024). A shift uses no measured value. The valence edge of amorphous ZrO₂ is its bulk's, at the layer's middle in the clean stack, in each functional's own bands, and a crystal's includes spin–orbit coupling. Its distance from this cell's last filled level is our DFT code's, with r²SCAN's for PBEsol. A measurement from the Fermi level is higher by that level's height over the edge. Against measurements, this study's HSE06 values (r²SCAN's at metals) were off on average by 0.32 eV (28.4%) in 55 shifts of atoms at interfaces or defects (with the right sign in 50 of the 51 of 0.3 eV or more), 0.33 eV (12.1%) in 16 shifts between layers (with the right sign in 16 of the 16 of 0.3 eV or more) and 0.42 eV (42% of a typical shift of 1 eV) in 38 lines counted from another element's or from a metal's Fermi level. Our marks are 25% with nine right signs in ten for each of the first two groups, and 0.5 eV for the third. By those, the first misses. Without GeO₂'s values, whose miss led us to change Ge's PAW file, the first group was 0.29 eV (26.6%) off, and the first misses. 49 more measured values have no calculated one. A measured peak's assignment to a bonding is itself often inferred, and some were measured on another shell, as Ga's and Ge's 3d. Of the shifts in the first two groups, O's 12 were 0.50 eV (32.1%) off. As a test of the frozen core, HSE06's shifts between gas molecules were set against all-electron ΔSCF in PySCF: O 1s was, on average over 15 shifts, 0.02 eV (1%) off. Each value is one atom's, in one small model, and atoms of one bonding differ by a few tenths of an eV in a glass. The core is frozen but for the hole."}, {"for": ["50%: interstitial H, 2.0 Å into the amorphous SiO₂ from interface 1: O207, 3.5 Å from the defect's centre, with bonds to two Hf and one Si", "50%: interstitial H, 2.0 Å into the amorphous SiO₂ from interface 1: O44, bonded to the added H, with bonds to one H, one Hf and one Si"], "about": "XPS binding energies by ΔSCF in VASP 6.6.1, with plane waves to 420 eV and PAW potentials, in the screened hybrid HSE06, the meta-GGA r²SCAN and the GGA PBEsol, each self-consistent. A binding energy is the total energy with one core electron taken from one atom, less the ground state's, with the atoms held. The valence electrons relax about the hole. The hole is spherical and has no spin, and the other core electrons are frozen, so there are no multiplets, spin–orbit splittings, satellites or widths. The structures were relaxed beforehand in our DFT code's HSE06. The runs have the one k-point (¼, ¼, ¼). The electron leaves the cell, and the hole's periodic images are removed by this study's own solution of Komsa and Pasquarello's model, with the layers' calculated optical permittivities. That leaves a lone hole at its nearest interface, with the thick layer on each side going on for ever, and with any layer of under 8.5 Å between them as it is. No layer has free carriers. The defect has the lowest form that a search found near its site, from starts that were built by rule or proposed by learned potentials. It's named as it was built, and its bonds show what it became. Only a few of the added and near atoms have a hole. Most near ones were picked for a bond to an added atom or for the largest change of their potential in our DFT code, so they aren't typical. Each charge has the spin that a search for lower electronic states found in our DFT code, and keeps it with the hole. Of the charges that stayed at the defect, those given are up to three that HSE06 has lowest as the Fermi level crosses the gap of amorphous Hf₀.₅Zr₀.₅O₂, with the one at its top, and the neutral one of a bare O vacancy. None under −4 was tried, and those over +4 only for some impurities and added protons. The defect's own images are removed by that model too, with static permittivities, and its cell is lined up with the clean stack at the far atoms. Each binding energy is calculated as a difference from the same line in a gas, and put on an absolute scale by the measured O 1s at 539.9 eV in H₂O (as given in Huang, J. Chem. Theory Comput., 20, 7990, 2024). A shift uses no measured value. The valence edge of amorphous Hf₀.₅Zr₀.₅O₂ is its bulk's, at the layer's middle in the clean stack, in each functional's own bands, and a crystal's includes spin–orbit coupling. Its distance from this cell's last filled level is our DFT code's, with r²SCAN's for PBEsol. A measurement from the Fermi level is higher by that level's height over the edge. Against measurements, this study's HSE06 values (r²SCAN's at metals) were off on average by 0.32 eV (28.4%) in 55 shifts of atoms at interfaces or defects (with the right sign in 50 of the 51 of 0.3 eV or more), 0.33 eV (12.1%) in 16 shifts between layers (with the right sign in 16 of the 16 of 0.3 eV or more) and 0.42 eV (42% of a typical shift of 1 eV) in 38 lines counted from another element's or from a metal's Fermi level. Our marks are 25% with nine right signs in ten for each of the first two groups, and 0.5 eV for the third. By those, the first misses. Without GeO₂'s values, whose miss led us to change Ge's PAW file, the first group was 0.29 eV (26.6%) off, and the first misses. 49 more measured values have no calculated one. A measured peak's assignment to a bonding is itself often inferred, and some were measured on another shell, as Ga's and Ge's 3d. Of the shifts in the first two groups, O's 12 were 0.50 eV (32.1%) off. As a test of the frozen core, HSE06's shifts between gas molecules were set against all-electron ΔSCF in PySCF: O 1s was, on average over 15 shifts, 0.02 eV (1%) off. Each value is one atom's, in one small model, and atoms of one bonding differ by a few tenths of an eV in a glass. The core is frozen but for the hole."}], "members": [{"member": "0%: interstitial H, 2.1 Å into the amorphous SiO₂ from interface 1: O44, bonded to the added H, with bonds to one H, one Hf and one Si", "note": "Going by the potential at this atom in our DFT code's HSE06, a cell of twice the area would add -0.14 eV to its line.", "HSE06": 3.62, "r²SCAN": 3.59, "PBEsol": 3.39}, {"member": "100%: interstitial H, 2.0 Å into the amorphous SiO₂ from interface 1: O207, 3.5 Å from the defect's centre, with bonds to two Zr and one Si", "note": "Going by the potential at this atom in our DFT code's HSE06, a cell of twice the area would add -0.10 eV to its line.", "HSE06": 0.28, "r²SCAN": 0.28, "PBEsol": 0.26}, {"member": "100%: interstitial H, 2.0 Å into the amorphous SiO₂ from interface 1: O44, bonded to the added H, with bonds to one H, one Si and one Zr", "note": "Going by the potential at this atom in our DFT code's HSE06, a cell of twice the area would add -0.14 eV to its line.", "HSE06": 3.54, "r²SCAN": 3.5, "PBEsol": 3.31}, {"member": "50%: interstitial H, 2.0 Å into the amorphous SiO₂ from interface 1: O207, 3.5 Å from the defect's centre, with bonds to two Hf and one Si", "note": "Going by the potential at this atom in our DFT code's HSE06, a cell of twice the area would add -0.20 eV to its line.", "HSE06": 0.37, "r²SCAN": 0.36, "PBEsol": 0.34}, {"member": "50%: interstitial H, 2.0 Å into the amorphous SiO₂ from interface 1: O44, bonded to the added H, with bonds to one H, one Hf and one Si", "note": "Going by the potential at this atom in our DFT code's HSE06, a cell of twice the area would add -0.18 eV to its line.", "HSE06": 3.64, "r²SCAN": 3.61, "PBEsol": 3.42}], "agreement": {"margin": 0.1, "all methods": {"on_each_member's_sign": {"agree": 5, "disagree": 0}, "on_each_pair's_order": {"agree": 6, "disagree": 0, "too_close_to_tell": 4}}, "r²SCAN against HSE06": {"on_each_member's_sign": {"agree": 5, "disagree": 0}, "on_each_pair's_order": {"agree": 6, "disagree": 0, "too_close_to_tell": 4}, "mean_difference": -0.022, "mean_absolute_difference_as_percent_of_the_mean_size": 1.0, "mean_absolute_difference_in_changes_between_members_as_percent_of_their_mean_size": 1.0}, "PBEsol against HSE06": {"on_each_member's_sign": {"agree": 5, "disagree": 0}, "on_each_pair's_order": {"agree": 6, "disagree": 0, "too_close_to_tell": 4}, "mean_difference": -0.146, "mean_absolute_difference_as_percent_of_the_mean_size": 6.4, "mean_absolute_difference_in_changes_between_members_as_percent_of_their_mean_size": 6.2}}}, {"quantity": "the change that the defect makes in an atom's Si 2p binding energy, in eV, with the defect in charge +1", "methods_and_checks": [{"for": ["0%: interstitial H, 2.1 Å into the amorphous SiO₂ from interface 1: Si136, 3.4 Å from the defect's centre, with bonds to four O"], "about": "XPS binding energies by ΔSCF in VASP 6.6.1, with plane waves to 420 eV and PAW potentials, in the screened hybrid HSE06, the meta-GGA r²SCAN and the GGA PBEsol, each self-consistent. A binding energy is the total energy with one core electron taken from one atom, less the ground state's, with the atoms held. The valence electrons relax about the hole. The hole is spherical and has no spin, and the other core electrons are frozen, so there are no multiplets, spin–orbit splittings, satellites or widths. The structures were relaxed beforehand in our DFT code's HSE06. The runs have the one k-point (¼, ¼, ¼). The electron leaves the cell, and the hole's periodic images are removed by this study's own solution of Komsa and Pasquarello's model, with the layers' calculated optical permittivities. That leaves a lone hole at its nearest interface, with the thick layer on each side going on for ever, and with any layer of under 8.5 Å between them as it is. No layer has free carriers. The defect has the lowest form that a search found near its site, from starts that were built by rule or proposed by learned potentials. It's named as it was built, and its bonds show what it became. Only a few of the added and near atoms have a hole. Most near ones were picked for a bond to an added atom or for the largest change of their potential in our DFT code, so they aren't typical. Each charge has the spin that a search for lower electronic states found in our DFT code, and keeps it with the hole. Of the charges that stayed at the defect, those given are up to three that HSE06 has lowest as the Fermi level crosses the gap of amorphous HfO₂, with the one at its top, and the neutral one of a bare O vacancy. None under −4 was tried, and those over +4 only for some impurities and added protons. The defect's own images are removed by that model too, with static permittivities, and its cell is lined up with the clean stack at the far atoms. Each binding energy is calculated as a difference from the same line in a gas, and put on an absolute scale by the measured Si 2p at 107.3 eV in SiH₄ (as given in Ozaki, arXiv:1607.05544, 2016). A shift uses no measured value. The valence edge of amorphous HfO₂ is its bulk's, at the layer's middle in the clean stack, in each functional's own bands, and a crystal's includes spin–orbit coupling. Its distance from this cell's last filled level is our DFT code's, with r²SCAN's for PBEsol. A measurement from the Fermi level is higher by that level's height over the edge. Against measurements, this study's HSE06 values (r²SCAN's at metals) were off on average by 0.32 eV (28.4%) in 55 shifts of atoms at interfaces or defects (with the right sign in 50 of the 51 of 0.3 eV or more), 0.33 eV (12.1%) in 16 shifts between layers (with the right sign in 16 of the 16 of 0.3 eV or more) and 0.42 eV (42% of a typical shift of 1 eV) in 38 lines counted from another element's or from a metal's Fermi level. Our marks are 25% with nine right signs in ten for each of the first two groups, and 0.5 eV for the third. By those, the first misses. Without GeO₂'s values, whose miss led us to change Ge's PAW file, the first group was 0.29 eV (26.6%) off, and the first misses. 49 more measured values have no calculated one. A measured peak's assignment to a bonding is itself often inferred, and some were measured on another shell, as Ga's and Ge's 3d. Of the shifts in the first two groups, Si's 36 were 0.20 eV (10.8%) off. As a test of the frozen core, HSE06's shifts between gas molecules were set against all-electron ΔSCF in PySCF: Si 2p was, on average over 5 shifts, 0.26 eV (12%) too large. Each value is one atom's, in one small model, and atoms of one bonding differ by a few tenths of an eV in a glass. The core is frozen but for the hole."}, {"for": ["100%: interstitial H, 2.0 Å into the amorphous SiO₂ from interface 1: Si136, 3.5 Å from the defect's centre, with bonds to four O"], "about": "XPS binding energies by ΔSCF in VASP 6.6.1, with plane waves to 420 eV and PAW potentials, in the screened hybrid HSE06, the meta-GGA r²SCAN and the GGA PBEsol, each self-consistent. A binding energy is the total energy with one core electron taken from one atom, less the ground state's, with the atoms held. The valence electrons relax about the hole. The hole is spherical and has no spin, and the other core electrons are frozen, so there are no multiplets, spin–orbit splittings, satellites or widths. The structures were relaxed beforehand in our DFT code's HSE06. The runs have the one k-point (¼, ¼, ¼). The electron leaves the cell, and the hole's periodic images are removed by this study's own solution of Komsa and Pasquarello's model, with the layers' calculated optical permittivities. That leaves a lone hole at its nearest interface, with the thick layer on each side going on for ever, and with any layer of under 8.5 Å between them as it is. No layer has free carriers. The defect has the lowest form that a search found near its site, from starts that were built by rule or proposed by learned potentials. It's named as it was built, and its bonds show what it became. Only a few of the added and near atoms have a hole. Most near ones were picked for a bond to an added atom or for the largest change of their potential in our DFT code, so they aren't typical. Each charge has the spin that a search for lower electronic states found in our DFT code, and keeps it with the hole. Of the charges that stayed at the defect, those given are up to three that HSE06 has lowest as the Fermi level crosses the gap of amorphous ZrO₂, with the one at its top, and the neutral one of a bare O vacancy. None under −4 was tried, and those over +4 only for some impurities and added protons. The defect's own images are removed by that model too, with static permittivities, and its cell is lined up with the clean stack at the far atoms. Each binding energy is calculated as a difference from the same line in a gas, and put on an absolute scale by the measured Si 2p at 107.3 eV in SiH₄ (as given in Ozaki, arXiv:1607.05544, 2016). A shift uses no measured value. The valence edge of amorphous ZrO₂ is its bulk's, at the layer's middle in the clean stack, in each functional's own bands, and a crystal's includes spin–orbit coupling. Its distance from this cell's last filled level is our DFT code's, with r²SCAN's for PBEsol. A measurement from the Fermi level is higher by that level's height over the edge. Against measurements, this study's HSE06 values (r²SCAN's at metals) were off on average by 0.32 eV (28.4%) in 55 shifts of atoms at interfaces or defects (with the right sign in 50 of the 51 of 0.3 eV or more), 0.33 eV (12.1%) in 16 shifts between layers (with the right sign in 16 of the 16 of 0.3 eV or more) and 0.42 eV (42% of a typical shift of 1 eV) in 38 lines counted from another element's or from a metal's Fermi level. Our marks are 25% with nine right signs in ten for each of the first two groups, and 0.5 eV for the third. By those, the first misses. Without GeO₂'s values, whose miss led us to change Ge's PAW file, the first group was 0.29 eV (26.6%) off, and the first misses. 49 more measured values have no calculated one. A measured peak's assignment to a bonding is itself often inferred, and some were measured on another shell, as Ga's and Ge's 3d. Of the shifts in the first two groups, Si's 36 were 0.20 eV (10.8%) off. As a test of the frozen core, HSE06's shifts between gas molecules were set against all-electron ΔSCF in PySCF: Si 2p was, on average over 5 shifts, 0.26 eV (12%) too large. Each value is one atom's, in one small model, and atoms of one bonding differ by a few tenths of an eV in a glass. The core is frozen but for the hole."}, {"for": ["50%: interstitial H, 2.0 Å into the amorphous SiO₂ from interface 1: Si136, 3.4 Å from the defect's centre, with bonds to four O"], "about": "XPS binding energies by ΔSCF in VASP 6.6.1, with plane waves to 420 eV and PAW potentials, in the screened hybrid HSE06, the meta-GGA r²SCAN and the GGA PBEsol, each self-consistent. A binding energy is the total energy with one core electron taken from one atom, less the ground state's, with the atoms held. The valence electrons relax about the hole. The hole is spherical and has no spin, and the other core electrons are frozen, so there are no multiplets, spin–orbit splittings, satellites or widths. The structures were relaxed beforehand in our DFT code's HSE06. The runs have the one k-point (¼, ¼, ¼). The electron leaves the cell, and the hole's periodic images are removed by this study's own solution of Komsa and Pasquarello's model, with the layers' calculated optical permittivities. That leaves a lone hole at its nearest interface, with the thick layer on each side going on for ever, and with any layer of under 8.5 Å between them as it is. No layer has free carriers. The defect has the lowest form that a search found near its site, from starts that were built by rule or proposed by learned potentials. It's named as it was built, and its bonds show what it became. Only a few of the added and near atoms have a hole. Most near ones were picked for a bond to an added atom or for the largest change of their potential in our DFT code, so they aren't typical. Each charge has the spin that a search for lower electronic states found in our DFT code, and keeps it with the hole. Of the charges that stayed at the defect, those given are up to three that HSE06 has lowest as the Fermi level crosses the gap of amorphous Hf₀.₅Zr₀.₅O₂, with the one at its top, and the neutral one of a bare O vacancy. None under −4 was tried, and those over +4 only for some impurities and added protons. The defect's own images are removed by that model too, with static permittivities, and its cell is lined up with the clean stack at the far atoms. Each binding energy is calculated as a difference from the same line in a gas, and put on an absolute scale by the measured Si 2p at 107.3 eV in SiH₄ (as given in Ozaki, arXiv:1607.05544, 2016). A shift uses no measured value. The valence edge of amorphous Hf₀.₅Zr₀.₅O₂ is its bulk's, at the layer's middle in the clean stack, in each functional's own bands, and a crystal's includes spin–orbit coupling. Its distance from this cell's last filled level is our DFT code's, with r²SCAN's for PBEsol. A measurement from the Fermi level is higher by that level's height over the edge. Against measurements, this study's HSE06 values (r²SCAN's at metals) were off on average by 0.32 eV (28.4%) in 55 shifts of atoms at interfaces or defects (with the right sign in 50 of the 51 of 0.3 eV or more), 0.33 eV (12.1%) in 16 shifts between layers (with the right sign in 16 of the 16 of 0.3 eV or more) and 0.42 eV (42% of a typical shift of 1 eV) in 38 lines counted from another element's or from a metal's Fermi level. Our marks are 25% with nine right signs in ten for each of the first two groups, and 0.5 eV for the third. By those, the first misses. Without GeO₂'s values, whose miss led us to change Ge's PAW file, the first group was 0.29 eV (26.6%) off, and the first misses. 49 more measured values have no calculated one. A measured peak's assignment to a bonding is itself often inferred, and some were measured on another shell, as Ga's and Ge's 3d. Of the shifts in the first two groups, Si's 36 were 0.20 eV (10.8%) off. As a test of the frozen core, HSE06's shifts between gas molecules were set against all-electron ΔSCF in PySCF: Si 2p was, on average over 5 shifts, 0.26 eV (12%) too large. Each value is one atom's, in one small model, and atoms of one bonding differ by a few tenths of an eV in a glass. The core is frozen but for the hole."}], "members": [{"member": "0%: interstitial H, 2.1 Å into the amorphous SiO₂ from interface 1: Si136, 3.4 Å from the defect's centre, with bonds to four O", "note": "Going by the potential at this atom in our DFT code's HSE06, a cell of twice the area would add -0.16 eV to its line.", "HSE06": 0.27, "r²SCAN": 0.26, "PBEsol": 0.25}, {"member": "100%: interstitial H, 2.0 Å into the amorphous SiO₂ from interface 1: Si136, 3.5 Å from the defect's centre, with bonds to four O", "note": "Going by the potential at this atom in our DFT code's HSE06, a cell of twice the area would add -0.14 eV to its line.", "HSE06": 0.2, "r²SCAN": 0.2, "PBEsol": 0.19}, {"member": "50%: interstitial H, 2.0 Å into the amorphous SiO₂ from interface 1: Si136, 3.4 Å from the defect's centre, with bonds to four O", "note": "Going by the potential at this atom in our DFT code's HSE06, a cell of twice the area would add -0.19 eV to its line.", "HSE06": 0.27, "r²SCAN": 0.26, "PBEsol": 0.25}], "agreement": {"margin": 0.1, "all methods": {"on_each_member's_sign": {"agree": 3, "disagree": 0}, "on_each_pair's_order": {"agree": 0, "disagree": 0, "too_close_to_tell": 3}}, "r²SCAN against HSE06": {"on_each_member's_sign": {"agree": 3, "disagree": 0}, "on_each_pair's_order": {"agree": 0, "disagree": 0, "too_close_to_tell": 3}, "mean_difference": -0.00667, "mean_absolute_difference_as_percent_of_the_mean_size": 2.7, "mean_absolute_difference_in_changes_between_members_as_percent_of_their_mean_size": null}, "PBEsol against HSE06": {"on_each_member's_sign": {"agree": 3, "disagree": 0}, "on_each_pair's_order": {"agree": 0, "disagree": 0, "too_close_to_tell": 3}, "mean_difference": -0.0167, "mean_absolute_difference_as_percent_of_the_mean_size": 6.8, "mean_absolute_difference_in_changes_between_members_as_percent_of_their_mean_size": null}}}]}